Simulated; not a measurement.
{"material": "amorphous Al₀.₈Ti₀.₂O₁.₆ on GaN", "family": "amorphous insulators on GaN and silicon carbide", "design": {"channel": "GaN", "host": "Al", "guest": "Ti", "share": 0.2, "nitrogen": 0}, "what": "one cell of amorphous Al₀.₈Ti₀.₂O₁.₆", "formula": "Al36Ti9O72", "method": "Quenched from the melt with the learned potential PET-MAD, which also gave the vibrations, and relaxed with its cell in r²SCAN (our DFT code). The gap with vibrations is from one snapshot, so its difference from the gap at rest is noisy. A gap is at Γ. It passes over one filled level for every 20 anions, and up to as many empty ones that are spread over fewer than ten atoms. Our DFT code is version 0.2.0, and VASP is version 6.6.1, in our patched build r10. PET-MAD gives forces in two ways, as the gradient of its energy and by a quicker direct prediction, which needn't agree with it. This cell was quenched with the gradient, and the glasses in the method's own check against measurements with the direct forces. The optical permittivity is from r²SCAN in VASP.", "check_against_measurements": {"summary": "Barriers for holes were compared with 18 photoemission values from three groups, mostly of simple oxides on GaN. A change of insulator within one group's values was 0.63 eV off, against 1.03 eV for predicting no change, but among the metal oxides alone it was hardly better than predicting no change. Barriers for electrons failed the same check (1.6 eV off, no better than no change), and oxynitrides, the interface's own dipole and the other properties are unchecked.", "properties": {"barrier for holes": {"bar": "missed, with an error in a change of 0.63 eV, where 0.5 was allowed and predicting no change gives 1.03", "least_change_taken_as_resolved": "0.65 eV"}}, "failed": {"barrier for electrons": "an error in a change of 1.63 eV, against a bar of 0.50 and 1.60 for predicting no change"}}, "known_limit": "Against 12 measured cases on GaN and SiC, ten of this method's conduction edges were within about 0.8 eV, as often high as low. MgO's was about 3 eV too low, and that of an oxide of Al and Ti 1.5 eV too high. So a change in the barrier for electrons between insulators was no better than predicting none.", "caveats": ["By our own rule, a cell is partly crystallised if its cations' strongest Bragg peak is over half a perfect crystal's. Glassy ones have 0.15 to 0.4 of it, and some lie between.", "The hybrid's gaps of these glasses can miss those of real films by about 2 eV either way. Silica's is 9.9 eV against a measured 8.9 (Afanas'ev and Stesmans, 2000), and MgO's barriers on GaN are 2.3 eV for holes and 0.1 for electrons, against a measured 1.2 and 2.8 (Supardan and colleagues, 2019)."], "quench_ps": 13.8, "partly_crystallised": false, "density_g_cm3": 3.008, "optical_permittivity_zz": 2.952, "gap_ev": {"r2scan": 3.745, "hse06": 5.098, "dielectric_dependent_pbe0": 6.822, "dielectric_dependent_pbe0_with_vibrations": 6.584}, "cations": {"Al": {"anions_around": 4.444, "median_bond_angstrom": 1.8}, "Ti": {"anions_around": 5.222, "median_bond_angstrom": 1.914}}, "largest_force_left_ev_angstrom": 0.045, "structure_from_learned_potential": {"lattice_angstrom": [[11.221, 0.0, 0.0], [0.0, 11.221, 0.0], [0.0, 0.0, 11.221]], "sites_fractional": [["O", 0.8893, 0.6587, 0.7464], ["Al", 0.222, 0.4349, 0.9391], ["O", 0.4841, 0.1501, 0.9182], ["O", 0.3038, 0.7023, 0.6653], ["Al", 0.7955, 0.1387, 0.1024], ["O", 0.9619, 0.9178, 0.8168], ["Al", 0.7166, 0.4006, 0.7755], ["O", 0.1323, 0.7226, 0.8959], ["O", 0.8872, 0.3471, 0.5209], ["Al", 0.9782, 0.9807, 0.9602], ["O", 0.4058, 0.3342, 0.7254], ["O", 0.7803, 0.7901, 0.3046], ["O", 0.207, 0.7492, 0.4323], ["O", 0.7211, 0.1643, 0.4795], ["O", 0.8406, 0.981, 0.0464], ["O", 0.0886, 0.9254, 0.2958], ["O", 0.2727, 0.8699, 0.1879], ["O", 0.4981, 0.2404, 0.5322], ["Al", 0.5972, 0.1191, 0.5675], ["Al", 0.9382, 0.2847, 0.6578], ["O", 0.4156, 0.6741, 0.1853], ["O", 0.6221, 0.6105, 0.318], ["O", 0.6485, 0.1559, 0.1425], ["O", 0.88, 0.5274, 0.3374], ["O", 0.1376, 0.4863, 0.3382], ["Al", 0.9909, 0.4424, 0.4175], ["Ti", 0.4436, 0.82, 0.1067], ["O", 0.6264, 0.8358, 0.1077], ["Al", 0.3571, 0.3304, 0.1999], ["Al", 0.0228, 0.9759, 0.4249], ["O", 0.601, 0.7624, 0.738], ["Al", 0.9219, 0.2625, 0.9303], ["O", 0.6403, 0.9692, 0.8803], ["Al", 0.7365, 0.3212, 0.4872], ["Al", 0.4011, 0.1006, 0.039], ["O", 0.4529, 0.0699, 0.3766], ["O", 0.0393, 0.5052, 0.5646], ["Al", 0.1753, 0.7933, 0.2884], ["O", 0.0519, 0.133, 0.4239], ["Ti", 0.8027, 0.6631, 0.3941], ["O", 0.0221, 0.1325, 0.9462], ["O", 0.2415, 0.5685, 0.0434], ["O", 0.3331, 0.9206, 0.5373], ["Al", 0.6412, 0.9285, 0.7179], ["O", 0.5746, 0.9612, 0.5671], ["Al", 0.3724, 0.1863, 0.4482], ["O", 0.4637, 0.4465, 0.1688], ["Al", 0.1871, 0.6626, 0.7662], ["O", 0.5077, 0.5312, 0.6093], ["Al", 0.537, 0.0899, 0.2332], ["Al", 0.1684, 0.9915, 0.1525], ["O", 0.8673, 0.341, 0.7883], ["O", 0.261, 0.1564, 0.5448], ["O", 0.9618, 0.129, 0.6559], ["O", 0.186, 0.5051, 0.7904], ["Al", 0.1609, 0.4348, 0.6517], ["Al", 0.478, 0.6784, 0.3402], ["O", 0.794, 0.8912, 0.685], ["O", 0.6147, 0.3146, 0.8561], ["O", 0.7612, 0.7661, 0.9198], ["O", 0.28, 0.2741, 0.93], ["O", 0.9391, 0.7264, 0.4661], ["Al", 0.2741, 0.4567, 0.4067], ["Ti", 0.8875, 0.4226, 0.1804], ["O", 0.999, 0.5025, 0.1129], ["O", 0.1301, 0.6845, 0.1897], ["O", 0.7486, 0.6253, 0.5459], ["Ti", 0.2142, 0.8265, 0.5692], ["O", 0.6627, 0.3704, 0.3608], ["O", 0.8767, 0.9759, 0.4778], ["Al", 0.716, 0.8975, 0.9968], ["Al", 0.4164, 0.5658, 0.057], ["Al", 0.0046, 0.1846, 0.2837], ["O", 0.11, 0.1405, 0.1788], ["O", 0.6595, 0.0017, 0.3098], ["O", 0.2798, 0.4731, 0.5616], ["O", 0.3946, 0.4585, 0.938], ["O", 0.3346, 0.3188, 0.3575], ["O", 0.0959, 0.2954, 0.6453], ["Al", 0.6268, 0.6335, 0.6438], ["Al", 0.4709, 0.9014, 0.4622], ["Al", 0.6527, 0.8573, 0.2581], ["Ti", 0.4437, 0.3145, 0.8737], ["O", 0.6706, 0.364, 0.6259], ["O", 0.4835, 0.7335, 0.5003], ["O", 0.3794, 0.5687, 0.3946], ["Ti", 0.1527, 0.2184, 0.0236], ["O", 0.0831, 0.9537, 0.574], ["O", 0.3401, 0.8026, 0.985], ["O", 0.9729, 0.333, 0.3027], ["O", 0.2175, 0.3673, 0.1338], ["O", 0.4677, 0.9871, 0.1233], ["O", 0.8894, 0.2784, 0.0911], ["O", 0.672, 0.5516, 0.7859], ["Al", 0.6414, 0.1406, 0.8701], ["Al", 0.1131, 0.1468, 0.5727], ["Al", 0.9238, 0.9769, 0.6466], ["Al", 0.6317, 0.6778, 0.8766], ["O", 0.8686, 0.1106, 0.2585], ["O", 0.0723, 0.3464, 0.944], ["O", 0.5047, 0.8353, 0.3125], ["O", 0.6451, 0.1055, 0.7142], ["O", 0.4193, 0.1964, 0.1648], ["O", 0.5259, 0.6577, 0.9865], ["O", 0.0848, 0.9014, 0.0474], ["Al", 0.8586, 0.7987, 0.8004], ["Al", 0.784, 0.0584, 0.3808], ["O", 0.2495, 0.0704, 0.0319], ["O", 0.7345, 0.4716, 0.1372], ["Al", 0.1432, 0.5226, 0.1738], ["Ti", 0.6172, 0.4658, 0.243], ["Al", 0.5095, 0.3733, 0.618], ["Al", 0.3844, 0.6147, 0.5548], ["Ti", 0.189, 0.7579, 0.0368], ["Ti", 0.9585, 0.6474, 0.6042], ["O", 0.089, 0.728, 0.6597], ["O", 0.7846, 0.1709, 0.9351]]}, "structure_after_r2scan": {"lattice_angstrom": [[11.185, 0.04, -0.043], [0.04, 11.465, 0.221], [-0.043, 0.221, 11.0]], "sites_fractional": [["O", 0.8969, 0.6648, 0.7518], ["Al", 0.2203, 0.4306, 0.956], ["O", 0.4882, 0.1568, 0.9223], ["O", 0.3073, 0.6931, 0.6732], ["Al", 0.7864, 0.1441, 0.1002], ["O", 0.964, 0.9167, 0.8189], ["Al", 0.726, 0.4076, 0.7614], ["O", 0.1348, 0.7321, 0.8886], ["O", 0.8925, 0.3316, 0.5054], ["Al", 0.9706, 0.9788, 0.962], ["O", 0.381, 0.3361, 0.7286], ["O", 0.7761, 0.788, 0.299], ["O", 0.2046, 0.7461, 0.4343], ["O", 0.7176, 0.1613, 0.4745], ["O", 0.8316, 0.9838, 0.0462], ["O", 0.0829, 0.9256, 0.2953], ["O", 0.2692, 0.8703, 0.1978], ["O", 0.5007, 0.2519, 0.5506], ["Al", 0.5809, 0.1113, 0.5438], ["Al", 0.9412, 0.2774, 0.6498], ["O", 0.4236, 0.6815, 0.1833], ["O", 0.6276, 0.6026, 0.3181], ["O", 0.6447, 0.1711, 0.1487], ["O", 0.8784, 0.5232, 0.327], ["O", 0.1342, 0.4949, 0.3385], ["Al", 0.9889, 0.4391, 0.4126], ["Ti", 0.4291, 0.8387, 0.1235], ["O", 0.6117, 0.8415, 0.1105], ["Al", 0.3558, 0.3423, 0.2007], ["Al", 0.026, 0.9791, 0.4266], ["O", 0.6108, 0.7606, 0.738], ["Al", 0.914, 0.2592, 0.9244], ["O", 0.6381, 0.966, 0.878], ["Al", 0.7372, 0.3138, 0.4774], ["Al", 0.3964, 0.1135, 0.045], ["O", 0.4785, 0.1102, 0.3943], ["O", 0.0251, 0.4965, 0.5697], ["Al", 0.1623, 0.7917, 0.2909], ["O", 0.058, 0.1317, 0.4214], ["Ti", 0.8064, 0.659, 0.3862], ["O", 0.0117, 0.1281, 0.9387], ["O", 0.2461, 0.5854, 0.043], ["O", 0.3425, 0.8994, 0.5411], ["Al", 0.6438, 0.926, 0.7147], ["O", 0.5824, 0.9499, 0.5608], ["Al", 0.3774, 0.21, 0.4595], ["O", 0.464, 0.4551, 0.1733], ["Al", 0.1849, 0.6531, 0.769], ["O", 0.5088, 0.5191, 0.6334], ["Al", 0.5383, 0.1047, 0.2424], ["Al", 0.1642, 0.9899, 0.1548], ["O", 0.8713, 0.3367, 0.7799], ["O", 0.2678, 0.1496, 0.5457], ["O", 0.9705, 0.1247, 0.6549], ["O", 0.1764, 0.5003, 0.8013], ["Al", 0.1541, 0.4323, 0.6602], ["Al", 0.4855, 0.6685, 0.3382], ["O", 0.7975, 0.8937, 0.686], ["O", 0.5965, 0.3289, 0.8108], ["O", 0.7653, 0.7665, 0.9279], ["O", 0.2801, 0.2678, 0.9431], ["O", 0.9464, 0.7155, 0.4532], ["Al", 0.2712, 0.4687, 0.4109], ["Ti", 0.8897, 0.425, 0.1676], ["O", 0.0013, 0.5074, 0.0995], ["O", 0.1231, 0.6907, 0.186], ["O", 0.7574, 0.6276, 0.546], ["Ti", 0.2128, 0.8171, 0.5724], ["O", 0.6754, 0.3631, 0.3396], ["O", 0.8799, 0.9778, 0.4779], ["Al", 0.7113, 0.8928, 0.9996], ["Al", 0.4187, 0.5721, 0.0536], ["Al", 0.0025, 0.1888, 0.2807], ["O", 0.1061, 0.1391, 0.175], ["O", 0.6594, 0.0012, 0.3081], ["O", 0.2687, 0.4808, 0.5678], ["O", 0.3864, 0.4547, 0.9457], ["O", 0.3308, 0.3342, 0.3622], ["O", 0.1001, 0.2923, 0.6425], ["Al", 0.6235, 0.6359, 0.637], ["Al", 0.4825, 0.8603, 0.4905], ["Al", 0.6476, 0.8614, 0.2624], ["Ti", 0.4339, 0.3176, 0.8749], ["O", 0.6861, 0.3755, 0.61], ["O", 0.5087, 0.7077, 0.5225], ["O", 0.3793, 0.5764, 0.4045], ["Ti", 0.1438, 0.205, 0.0151], ["O", 0.0858, 0.9434, 0.5758], ["O", 0.3433, 0.8137, 0.9898], ["O", 0.9828, 0.3366, 0.2912], ["O", 0.2187, 0.3886, 0.1297], ["O", 0.4611, 0.0014, 0.1424], ["O", 0.8817, 0.2802, 0.0832], ["O", 0.6908, 0.5539, 0.7823], ["Al", 0.6336, 0.128, 0.8573], ["Al", 0.1198, 0.1498, 0.5721], ["Al", 0.9294, 0.9754, 0.6494], ["Al", 0.6446, 0.6707, 0.8753], ["O", 0.8676, 0.1154, 0.2561], ["O", 0.0695, 0.3357, 0.9435], ["O", 0.5057, 0.8267, 0.3311], ["O", 0.6305, 0.0977, 0.7011], ["O", 0.4112, 0.2081, 0.1681], ["O", 0.5369, 0.6368, 0.9776], ["O", 0.0826, 0.9034, 0.0487], ["Al", 0.8616, 0.799, 0.8041], ["Al", 0.7829, 0.0589, 0.3798], ["O", 0.2489, 0.0647, 0.0329], ["O", 0.7392, 0.4799, 0.1189], ["Al", 0.1407, 0.5334, 0.1718], ["Ti", 0.6249, 0.4689, 0.231], ["Al", 0.5241, 0.3637, 0.6522], ["Al", 0.3862, 0.5991, 0.5719], ["Ti", 0.1896, 0.7623, 0.0315], ["Ti", 0.9508, 0.6409, 0.6025], ["O", 0.0913, 0.7122, 0.6515], ["O", 0.7692, 0.1765, 0.9278]]}, "run_times": ["r²SCAN and HSE06 on the channel's crystal in our DFT code (4 atoms): 11 s on 16 vCPUs (Intel Xeon).", "melt and quench of the insulator on the channel with PET-MAD, 10 runs (307 atoms): 902 to 2,682 s each on 16 vCPUs (AMD EPYC, Intel Xeon).", "r²SCAN relaxation of the stack in our DFT code, 10 runs (397 atoms): 417 to 800 s each on 16 vCPUs (AMD EPYC, Intel Xeon).", "melt, quench and vibrations of the glass with PET-MAD, on its energy's gradient, 6 runs (117 atoms): 2,584 to 2,956 s each on 4 vCPUs (Intel Xeon).", "r²SCAN relaxation of the glass in our DFT code, 6 runs (117 atoms): 108 to 408 s each on 16 vCPUs (AMD EPYC, Intel Xeon).", "levels of the glass in our DFT code, once with HSE06 and twice with dielectric-dependent PBE0, 6 runs (117 atoms): 160 to 321 s each on 16 vCPUs (AMD EPYC, Intel Xeon)."]}